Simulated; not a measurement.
{"formula": "Pr2Ti2O5S2", "space_group": "I4/mmm", "property": "band gap", "method": {"name": "HSE06, without phonons or spin–orbit coupling", "program": "our DFT code", "known_error": "In our tests on 25 oxides of early transition metals to which it gave 2 to 4 eV, HSE06 missed the measured gap, mostly an edge of absorption, by 0.4 eV on average, and was usually too wide."}, "notes": ["Real 4f levels can lie within the gap, and absorb light below it.", "Coordinates of k are in the reciprocal axes of the conventional cell.", "The remaining notes are on the crystal's structure and ground state.", "Pr is calculated as trivalent, with its 4f electrons held in the core, so their moment and levels are left out. Its PAW file is pslibrary's, regenerated with an added f projector that was set by agreement with VASP.", "Pr's filled 4f level can really lie above the anions' bands, and narrow the gap greatly. Pr₂O₃'s measured optical gap is 3.9 eV (quoted by Boust et al., arXiv:2110.00400), while in our test HSE06 gave 5.3 with Pr's 4f shell frozen."], "structure": {"cell": {"a": 3.866, "c": 23.421}, "sites": [["Pr", "4e", 0, 0, 0.3351], ["Ti", "4e", 0, 0, 0.0765], ["O", "2a", 0, 0, 0], ["O", "8g", 0, 0.5, 0.0949], ["S", "4e", 0, 0, 0.2029]], "relaxed_in": "r²SCAN", "starting_structure": "a measured one from the Crystallography Open Database"}, "values": {"band_gap_eV": 2.05, "gap_type": "direct", "valence_top_at": "Γ", "conduction_bottom_at": "Γ", "least_direct_gap_eV": 2.05}, "ground_state": {"method": "r²SCAN", "program": "our DFT code", "energy_above_hull_meV_per_atom": 0, "band_gap_eV": 1.23, "magnetic_order_without_4f_moments": "none"}, "notes_on_the_results": {"notes": ["The valence bands are as high at the zone-boundary point k = (0, 0, 1), to within 0.01 eV."]}, "run_times": {"this_property": ["Our DFT code, HSE06 single point with band energies (11 atoms, 147 k-points, bands at 2 k-points): 2.1 min on 16 vCPUs (AMD EPYC)."]}}